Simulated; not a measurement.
{"formula": "BiSbTe2S", "space_group": "R3m", "property": "electronic permittivity and Born charges", "method": {"name": "HSE06 perturbation theory, with the ions held, on the structure from r²SCAN+rVV10", "program": "dft", "known_error": "In our tests of HSE06 on 19 crystals without moments, the electronic permittivity was typically 2% from the measured one, and at worst 35% too low."}, "notes": ["The indices and the reflectance, at normal incidence, hold well below the gap and above the vibrations, and the polarisability is by Clausius and Mossotti's relation. A single permittivity is a mean over directions, and the single index and the reflectance follow from the mean electronic permittivity. The principal indices are listed lowest first, and the birefringence is their spread.", "Tensors have x along a and y in the plane of a and b, and a Born tensor is that of the atom at its site's listed position, with a row for each direction of the field. An element's sites are numbered in the structure's order.", "The structure's stability wasn't tested in HSE06.", "The remaining notes are on the crystal's structure and ground state.", "The ground state's two gaps alone don't show whether spin–orbit coupling has inverted the bands.", "Without spin–orbit coupling, the gap in r²SCAN+rVV10 of a compound of Pb, Bi or Po can be far wider than the real one, as it is in PbTe and Bi₂Te₃.", "With spin–orbit coupling a gap in r²SCAN+rVV10 is usually too narrow, unless the bands are inverted, so it needn't be nearer the real one than the gap without."], "caution": "Some of these results are doubtful; see the notes after them.", "values": {"electronic_permittivity": 19.2, "refractive_index": 4.38, "principal_refractive_indices": [3.608, 4.722, 4.722], "birefringence": 1.114, "reflectance_below_the_gap": 0.395, "electronic_polarisability_Å3_per_formula_unit": 31.7, "electronic_permittivity_tensor": [[22.3, 0, 0], [0, 22.3, 0], [0, 0, 13.0]], "born_charges_e": [{"site": "Bi", "mean": 5.28, "tensor": [[6.52, 0, 0], [0, 6.52, 0], [0, 0, 2.79]]}, {"site": "Sb", "mean": 5.57, "tensor": [[7.15, 0, 0], [0, 7.15, 0], [0, 0, 2.42]]}, {"site": "Te1", "mean": -2.65, "tensor": [[-3.45, 0, 0], [0, -3.45, 0], [0, 0, -1.04]]}, {"site": "Te2", "mean": -2.52, "tensor": [[-3.49, 0, 0], [0, -3.49, 0], [0, 0, -0.59]]}, {"site": "S", "mean": -5.68, "tensor": [[-6.73, 0, 0], [0, -6.73, 0], [0, 0, -3.57]]}]}, "structure": {"cell": {"a": 4.206, "c": 30.29}, "sites": [["Bi", "3a", 0, 0, 0], ["Sb", "3a", 0, 0, 0.2211], ["Te", "3a", 0, 0, 0.3928], ["Te", "3a", 0, 0, 0.8311], ["S", "3a", 0, 0, 0.6092]], "relaxed_in": "r²SCAN+rVV10", "starting_structure": "a calculated one, made by putting other elements into a structure from the Materials Project or the Crystallography Open Database and relaxing it with the learned potential PET-OMat"}, "ground_state": {"method": "r²SCAN+rVV10", "program": "dft", "energy_above_hull_meV_per_atom": 5, "magnetic_order": "none"}, "notes_on_the_results": {"notes": ["The field's first k-mesh was too coarse, so HSE06's response is from a finer one.", "Where the gap without exact exchange is narrow or closed, as it is here, HSE06's electronic permittivity can be far off. In our test on PbS, as HSE06 relaxed it, it was 24% too low.", "Spin–orbit coupling more than halves the gap in r²SCAN+rVV10, so these values, which leave it out, may be far off.", "The remaining notes are on the crystal's structure and ground state.", "The crystal's relaxation moved far from the starting structure."]}, "run_times": {"this_property": ["HSE06 single point (5 atoms, 50 k-points): 14 s on 16 vCPUs (AMD EPYC).", "HSE06 DFPT permittivity and Born charges with their ground state (5 atoms, 50 k-points): 6.0 min on 16 vCPUs (AMD EPYC).", "HSE06 DFPT permittivity and Born charges with their ground state (5 atoms, 256 k-points, 1,536-point k-mesh for the field's response in a reduced basis, 3,872-point k-mesh for the sum of the electric susceptibility, 3×3×3 k-mesh for the exact exchange in that response): 34 min on 32 vCPUs (Intel Xeon).", "Together these used 20 vCPU-hours."]}}